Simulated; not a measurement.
{"formula": "La3Ga4Sn2", "space_group": "C2/m", "property": "relaxed structure and formation energy", "method": {"name": "r²SCAN", "program": "dft", "known_error": "On alloys and other crystals with few anions or none in our tests, it missed measured formation enthalpies by 0.05 eV per atom and volumes by 1.5% on average. Its competing phases and elements may have used any of our builds. Put on one zero, their energies agreed within 0.13 meV per atom in nine of ten, but about one magnetic run in fifty ended in another state."}, "notes": ["A learned potential took the relaxation's first steps, and DFT finished it. No distortion of lower symmetry was looked for, except any that an order of spins or orbitals brings, so the crystal may be unstable against one.", "The values with spin–orbit coupling rest on a further run, with no atom moved. All the others leave it out.", "The hull is built from a list of measured and predicted phases of these elements, in the same method. Most of those were relaxed by a learned potential and then loosely by DFT, which in a few left the potential's cell as it was.", "The states at the Fermi level are averaged over about 0.1 eV.", "A label such as La1 counts that element's sites, in the structure's order.", "The formation energy is relative to double hcp La, α-Ga and grey Sn.", "Our list of phases has no other structure of this formula, so none was compared.", "r²SCAN puts grey tin, the reference for Sn, about 0.1 eV per atom too far below white tin, the metal (against the real difference in Mehl et al., arXiv:2010.07168). So a metal's formation energy can be about 0.1 eV too high for each Sn atom, as our fit to measured intermetallics also finds, with a wide scatter. That changes its energy above the hull only where elemental Sn is a competing phase."], "values": {"formation_energy_eV_per_atom": -0.808, "energy_above_hull_meV_per_atom": 6, "cohesive_energy_eV_per_atom": 4.1, "band_gap_eV": 0.0, "states_at_fermi_level_per_eV_per_atom": 0.34, "unenhanced_sommerfeld_coefficient_mJ_per_K2_per_mol_of_atoms": 0.81, "density_g_per_cm3": 6.65, "volume_Å3_per_atom": 25.89, "magnetic_order": "none", "formation_energy_with_spin_orbit_eV_per_atom": -0.81, "band_gap_with_spin_orbit_eV": 0.0, "states_at_fermi_level_with_spin_orbit_per_eV_per_atom": 0.34, "dimensions_of_bonding": 3, "is_polar": false, "nearest_neighbours_Å": {"Ga–Ga": 2.5, "Ga–Sn": 2.68, "La–Ga": 3.11}, "neighbours": {"La1": "8 Ga (2 at 3.24, 4 at 3.30 and 2 at 3.56 Å) and 4 Sn at 3.58 Å", "La2": "7 Ga (3 at 3.11 to 3.14 and 4 at 3.64 to 3.71 Å) and 4 Sn (2 at 3.32, 1 at 3.34 and 1 at 3.55 Å)", "Ga1": "1 Ga at 2.50 Å, 2 Sn at 2.68 Å and 5 La (2 at 3.11, 1 at 3.24 and 2 at 3.71 Å)", "Ga2": "2 Ga at 2.51 Å, 1 Sn at 2.68 Å and 6 La at 3.14 to 3.64 Å", "Sn": "3 Ga at 2.68 Å and 6 La at 3.32 to 3.58 Å"}, "lowest_mixture_of_other_formulas": [{"formula": "LaGaSn", "space_group": "P3m1", "share_of_atoms": 0.667, "formation_energy_eV_per_atom": -0.811, "structure_is_from": "Alexandria"}, {"formula": "LaGa2", "space_group": "P6/mmm", "share_of_atoms": 0.333, "formation_energy_eV_per_atom": -0.819, "structure_is_from": "the Materials Project"}], "energy_above_that_mixture_meV_per_atom": 6}, "structure": {"cell": {"a": 12.002, "b": 4.404, "c": 8.918, "beta": 98.59}, "sites": [["La", "2a", 0, 0, 0], ["La", "4i", 0.3364, 0, 0.3289], ["Ga", "4i", 0.021, 0, 0.367], ["Ga", "4i", 0.293, 0, 0.9728], ["Sn", "4i", 0.373, 0, 0.7076]], "relaxed_in": "r²SCAN", "before_relaxation": {"source": "a calculated one from the Alexandria database", "space_group": "C2/m", "cell": {"a": 11.945, "b": 4.453, "c": 8.955, "beta": 99.64}, "sites": [["La", "2a", 0, 0, 0], ["La", "4i", 0.3356, 0, 0.3297], ["Ga", "4i", 0.0183, 0, 0.3642], ["Ga", "4i", 0.2967, 0, 0.9766], ["Sn", "4i", 0.372, 0, 0.7067]]}}, "notes_on_the_results": {"notes": ["The relaxed crystal is itself among the listed phases, one from Alexandria.", "No lower state came from starting with parallel spins."]}, "run_times": {"relaxation_and_ground_state": ["The learned potential PET-MAD, first guess at the structure, which DFT may not use (9 atoms): 12 s on 4 vCPUs (AMD EPYC).", "r²SCAN single point, 2 runs (9 atoms): 14 s (162 k-points, light settings) and 15 s (50 k-points, spin-polarised) on 4 vCPUs (AMD EPYC).", "r²SCAN single point, 3 runs (9 atoms): from 9 s (162 k-points, spin-polarised, light settings) to 12 s (432 k-points) on 16 vCPUs (AMD EPYC), summing to 32 s.", "r²SCAN relaxation (9 atoms, 200 k-points, 6 steps): 25 s on 16 vCPUs (AMD EPYC).", "r²SCAN single point with band energies (9 atoms, 200 k-points, bands at 264 k-points): 21 s on 16 vCPUs (AMD EPYC).", "r²SCAN single point with density of states (9 atoms, 108 k-points, 864-point k-mesh for the density of states): 14 s on 16 vCPUs (AMD EPYC).", "r²SCAN+SOC single point with density of states (9 atoms, 108 k-points, 864-point k-mesh for the density of states): 50 s on 16 vCPUs (AMD EPYC).", "Together these used 41 vCPU-minutes."]}}